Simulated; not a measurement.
{"material": "amorphous SiO₂/largely crystalline HfO₂ with an oxide layer of 75% Al and 25% Ac", "family": "dipole layers between amorphous silica and largely crystalline hafnia", "design": {"dopant": "Ac", "codopant": "Al", "share": 75}, "added_cations_1e14_per_cm2": {"Ac": 1.81, "Al": 5.44}, "method": "Learned potentials made this structure. NEP89 quenched the two films, and PET-MAD relaxed them, and then, with every mass set to 25 u, melted the middle of the stack at 5000 K, held it at 3200 K for 4.5 ps, cooled it to 1400 K in 9 ps and then to 100 K, and relaxed it. r²SCAN at 500 eV (PAW, Γ point, dipole correction) then relaxed it for up to 12 steps, towards 0.12 eV/Å. Atoms tagged 0 stayed where the potentials put them, and those tagged 2 moved as one body. The undoped stacks' and crystalline oxides' values were calculated beforehand in the DFT code, with the same PAW files. A threshold shift is the vacuum step of a blank, which is the same stack with a layer of HfO₂, less this stack's.", "check_against_measurements": "This method missed its check: for six elements, differences between mean shifts were 0.32 V off, where 0.25 was allowed and predicting no change gives 0.44. That supports a large change's direction, and not its size. The other quantities are unchecked. No measured shift was compared for Ac. Measured with Al alone, in other stacks: +40 mV for each 10¹⁴/cm² (Suarez-Segovia et al., IEEE Electron Device Letters), and +0.12 V for 0.56 nm of its oxide (Zheng et al., IEEE Transactions on Electron Devices, 2022).", "limits": "There is no silicon channel, gate metal or fixed charge, and the layer was put at the interface by hand. The potentials have no explicit long-range electrostatics. PET-MAD's energies favour large dipoles more than r²SCAN's do, so it probably exaggerates differences between layers. The slab's free faces can set its gap. The melt's height is fixed by an assumed volume for each oxide, which the added thickness mostly repeats.", "note": "This is one small glass. Its step scatters from glass to glass by 0.6 to 1.2 V, depending on the layer, so only the mean of many is a prediction. A state's shares are as the DFT code divides it among the atoms, and another division would give other shares.", "zero_of_the_shifts": "The blank only adds HfO₂ to HfO₂, which should shift nothing, yet its vacuum step lies 0.26 ± 0.05 V from that of the stack with no layer, for an unknown cause. So the zero of these shifts is unsure by about that much, and those from the blank were mostly more negative than the measured ones. This layer's mean shift is negative from the blank and positive from the stack with no layer, so the calculation doesn't show which way it moves a threshold.", "threshold_shift_of_all_cells_V": {"mean": -0.082, "standard_error": 0.082, "cells": 128, "mean_from_the_stack_with_no_layer": 0.183}, "r2SCAN": {"vacuum_step_hafnia_less_silica_eV": -2.098, "slab_gap_eV": 3.779, "highest_filled_state_shares": {"O": 0.92, "Si": 0.03, "Hf": 0.01, "Al": 0.0, "Ac": 0.04}, "lowest_empty_state_shares": {"O": 0.39, "Si": 0.0, "Hf": 0.61, "Al": 0.0, "Ac": 0.0}, "threshold_shift_V": 0.554, "largest_force_left_eV_per_angstrom": 0.066, "dopants": {"Ac": {"effective_coordination_number": 4.91, "oxygen_bond_angstrom": 2.476, "share_of_its_oxygens_on_Si": 0.67, "share_of_its_oxygens_on_Hf": 0.56}, "Al": {"effective_coordination_number": 4.11, "oxygen_bond_angstrom": 1.783, "share_of_its_oxygens_on_Si": 0.2, "share_of_its_oxygens_on_Hf": 0.9}}, "Si_O_Si_bridges": 43, "oxygens_on_one_Si": 10, "O_O_bonds": 0}, "structure_from_the_learned_potentials": {"cell_angstrom": [10.5, 10.5, 29.0], "elements": "O Si Si Si O O O Si O O O O O O O Si O O Si Si O O Si O O Si O O Si O Si O Si O Si O O O Si O O O O O Si Si O O O Si O O O O Si O O Si O O O O O Si O Si O Si Si Si O O O O O Hf O Hf O O Hf Hf Hf Hf Hf O O O Hf O O O O Hf O Hf O O O O O O O O O O O O O Hf O Hf Hf O Hf Hf O O O O Hf Hf O O O Hf O O Hf O Hf Hf Hf O O O Hf O O O O Hf O O O O O Al O Al Al Ac Al O O Al Al O O O O O O Ac", "tags": "11101010011010101100010010001110100001111110111101101010100001010011101011112111111121212122222122121222122212212221111121112221112222112212212111111111111111111111", "positions_angstrom": [[8.75, 6.911, 10.49], [9.9, 1.356, 13.06], [0.756, 10.072, 11.042], [6.634, 8.382, 7.518], [2.617, 2.77, 11.145], [3.826, 2.789, 8.832], [0.123, 2.601, 12.275], [9.465, 2.589, 8.285], [0.504, 2.255, 7.821], [6.693, 0.467, 10.866], [10.139, 9.116, 10.379], [0.215, 10.23, 7.779], [4.636, 9.392, 10.61], [9.564, 5.928, 6.098], [5.908, 1.966, 13.028], [0.152, 10.073, 6.143], [10.357, 5.393, 13.997], [8.792, 4.32, 12.115], [8.408, 1.641, 5.848], [4.251, 2.934, 7.293], [5.741, 6.997, 7.519], [2.462, 8.732, 15.245], [5.97, 5.375, 7.44], [7.142, 5.053, 6.377], [0.169, 0.045, 12.486], [5.689, 0.572, 6.111], [8.088, 7.968, 6.974], [10.138, 7.206, 8.408], [9.8, 3.495, 11.153], [2.16, 5.359, 12.181], [6.22, 4.447, 10.46], [8.391, 1.663, 7.483], [3.401, 3.655, 10.108], [6.766, 9.087, 8.96], [2.854, 0.858, 6.156], [1.548, 0.157, 5.484], [4.211, 0.313, 5.441], [1.122, 0.743, 9.998], [10.104, 7.56, 9.954], [4.691, 4.242, 10.876], [6.932, 3.042, 10.851], [8.167, 10.448, 16.09], [2.616, 5.014, 9.584], [4.683, 4.481, 6.993], [6.263, 9.471, 10.466], [3.622, 9.373, 11.869], [8.259, 6.716, 13.069], [9.325, 2.51, 9.924], [3.076, 2.492, 6.231], [8.849, 5.23, 13.513], [0.946, 6.964, 10.638], [6.43, 4.784, 8.876], [6.887, 8.421, 11.544], [9.149, 4.119, 7.889], [7.601, 6.971, 11.616], [2.651, 0.53, 7.766], [3.886, 8.106, 12.893], [9.586, 7.378, 6.875], [9.504, 0.503, 5.45], [8.792, 3.213, 5.45], [6.974, 1.133, 5.26], [2.094, 9.228, 11.353], [6.045, 9.573, 6.605], [6.939, 1.744, 11.842], [5.433, 1.809, 7.147], [8.686, 4.574, 6.395], [0.264, 4.525, 10.428], [0.21, 2.237, 16.057], [1.544, 5.458, 10.702], [1.196, 0.878, 8.4], [7.855, 4.59, 14.598], [10.424, 8.464, 5.978], [8.679, 2.726, 19.988], [5.83, 8.46, 15.483], [5.032, 5.178, 19.425], [8.611, 6.545, 18.193], [10.199, 1.274, 21.925], [3.249, 4.038, 19.545], [4.947, 7.88, 20.082], [10.304, 5.355, 18.071], [4.919, 1.372, 18.516], [10.162, 4.108, 19.696], [10.084, 9.2, 19.649], [6.603, 9.133, 19.547], [6.699, 5.054, 23.313], [1.467, 5.222, 20.067], [4.951, 9.006, 23.678], [4.941, 10.386, 19.944], [4.951, 7.638, 22.208], [4.848, 2.661, 20.123], [3.195, 3.803, 21.728], [6.699, 6.521, 21.919], [10.203, 3.803, 21.731], [10.199, 5.052, 23.316], [3.197, 1.274, 21.922], [4.095, 9.312, 14.543], [4.946, 3.756, 23.678], [1.452, 9.002, 23.679], [8.449, 5.265, 19.908], [10.198, 6.522, 21.923], [4.407, 3.207, 14.945], [1.451, 3.755, 23.69], [1.448, 0.945, 23.74], [8.449, 0.948, 23.739], [6.761, 2.253, 18.466], [8.446, 6.2, 23.737], [6.706, 3.801, 21.73], [4.95, 0.946, 23.732], [7.452, 4.728, 17.67], [4.95, 2.387, 22.207], [6.707, 9.05, 21.724], [3.155, 9.296, 19.621], [1.448, 7.637, 22.205], [1.448, 6.199, 23.737], [8.45, 7.639, 22.205], [1.422, 6.608, 18.583], [6.929, 2.393, 15.953], [8.368, 7.946, 20.008], [1.455, 2.664, 19.619], [1.453, 7.94, 20.131], [10.199, 10.299, 23.311], [3.681, 4.512, 16.273], [1.212, 10.384, 19.688], [1.569, 3.02, 15.864], [3.201, 6.523, 21.923], [6.702, 10.302, 23.309], [10.201, 9.051, 21.724], [0.255, 1.155, 17.339], [8.281, 1.207, 17.542], [8.534, 10.372, 19.1], [1.448, 2.39, 22.214], [8.451, 2.391, 22.212], [3.198, 10.298, 23.309], [8.454, 3.757, 23.689], [6.226, 10.316, 17.805], [5.222, 0.436, 15.329], [3.198, 5.051, 23.314], [6.703, 1.273, 21.92], [3.249, 7.75, 18.282], [4.951, 6.199, 23.74], [8.453, 9.005, 23.681], [6.864, 3.97, 19.539], [3.198, 9.05, 21.722], [6.454, 7.548, 18.157], [6.593, 5.774, 11.29], [2.695, 5.408, 14.881], [9.327, 2.951, 16.661], [1.544, 1.196, 18.57], [10.275, 1.538, 14.622], [5.703, 2.058, 14.744], [6.513, 9.982, 16.08], [2.465, 3.264, 13.373], [7.848, 3.873, 16.151], [10.279, 7.895, 18.146], [2.733, 5.237, 17.928], [4.803, 6.743, 18.549], [6.418, 7.05, 16.349], [5.037, 5.997, 16.726], [3.101, 0.397, 18.216], [3.709, 0.073, 12.968], [3.825, 2.981, 17.833], [8.127, 6.88, 16.322], [8.37, 1.415, 12.599], [1.496, 7.075, 13.763]]}, "structure_after_r2SCAN": {"cell_angstrom": [10.5, 10.5, 29.0], "elements": "O Si Si Si O O O Si O O O O O O O Si O O Si Si O O Si O O Si O O Si O Si O Si O Si O O O Si O O O O O Si Si O O O Si O O O O Si O O Si O O O O O Si O Si O Si Si Si O O O O O Hf O Hf O O Hf Hf Hf Hf Hf O O O Hf O O O O Hf O Hf O O O O O O O O O O O O O Hf O Hf Hf O Hf Hf O O O O Hf Hf O O O Hf O O Hf O Hf Hf Hf O O O Hf O O O O Hf O O O O O Al O Al Al Ac Al O O Al Al O O O O O O Ac", "tags": "11101010011010101100010010001110100001111110111101101010100001010011101011112111111121212122222122121222122212212221111121112221112222112212212111111111111111111111", "positions_angstrom": [[8.728, 6.914, 10.49], [9.956, 1.389, 13.026], [0.754, 10.064, 11.014], [6.634, 8.382, 7.518], [2.561, 2.753, 11.039], [3.826, 2.789, 8.832], [0.163, 2.626, 12.233], [9.465, 2.589, 8.285], [0.504, 2.255, 7.821], [6.811, 0.465, 10.848], [10.125, 9.114, 10.37], [0.215, 10.23, 7.779], [4.662, 9.495, 10.632], [9.564, 5.928, 6.098], [5.925, 1.881, 13.004], [0.152, 10.073, 6.143], [10.302, 5.373, 14.087], [8.844, 4.363, 12.077], [8.408, 1.641, 5.848], [4.251, 2.934, 7.293], [5.741, 6.997, 7.519], [2.546, 8.64, 15.276], [5.97, 5.375, 7.44], [7.142, 5.053, 6.377], [0.178, 0.055, 12.457], [5.689, 0.572, 6.111], [8.088, 7.968, 6.974], [10.138, 7.206, 8.408], [9.824, 3.509, 11.112], [2.088, 5.257, 12.155], [6.206, 4.449, 10.461], [8.391, 1.663, 7.483], [3.385, 3.676, 10.075], [6.766, 9.087, 8.96], [2.854, 0.858, 6.156], [1.548, 0.157, 5.484], [4.211, 0.313, 5.441], [1.107, 0.75, 9.994], [10.085, 7.555, 9.954], [4.679, 4.209, 10.881], [6.945, 3.064, 10.878], [8.234, 10.283, 16.04], [2.632, 5.054, 9.57], [4.683, 4.481, 6.993], [6.289, 9.492, 10.465], [3.613, 9.411, 11.861], [8.227, 6.7, 13.072], [9.31, 2.497, 9.921], [3.076, 2.492, 6.231], [8.835, 5.216, 13.508], [0.911, 6.95, 10.667], [6.43, 4.784, 8.876], [6.875, 8.425, 11.55], [9.149, 4.119, 7.889], [7.579, 6.97, 11.615], [2.651, 0.53, 7.766], [3.899, 8.113, 12.838], [9.586, 7.378, 6.875], [9.504, 0.503, 5.45], [8.792, 3.213, 5.45], [6.974, 1.133, 5.26], [2.101, 9.231, 11.304], [6.045, 9.573, 6.605], [6.987, 1.742, 11.831], [5.433, 1.809, 7.147], [8.686, 4.574, 6.395], [0.252, 4.517, 10.311], [0.311, 2.223, 16.033], [1.519, 5.442, 10.672], [1.196, 0.878, 8.4], [7.806, 4.504, 14.53], [10.424, 8.464, 5.978], [8.717, 2.595, 19.948], [5.856, 8.32, 15.433], [5.085, 5.043, 19.397], [8.652, 6.417, 18.126], [10.242, 1.146, 21.859], [3.3, 3.892, 19.497], [4.985, 7.746, 20.02], [10.349, 5.223, 18.014], [4.969, 1.224, 18.456], [10.197, 3.972, 19.63], [10.115, 9.075, 19.57], [6.65, 9.004, 19.468], [6.742, 4.926, 23.248], [1.477, 5.086, 20.032], [4.993, 8.878, 23.612], [4.994, 10.25, 19.889], [4.993, 7.51, 22.142], [4.901, 2.518, 20.068], [3.238, 3.675, 21.662], [6.742, 6.393, 21.853], [10.245, 3.675, 21.665], [10.241, 4.924, 23.251], [3.24, 1.146, 21.857], [4.13, 9.234, 14.516], [4.989, 3.628, 23.613], [1.494, 8.874, 23.614], [8.488, 5.133, 19.844], [10.241, 6.394, 21.858], [4.512, 3.091, 14.988], [1.494, 3.627, 23.625], [1.491, 0.817, 23.674], [8.492, 0.82, 23.673], [6.811, 2.104, 18.408], [8.488, 6.072, 23.672], [6.749, 3.673, 21.665], [4.993, 0.818, 23.666], [7.5, 4.58, 17.618], [4.992, 2.259, 22.141], [6.749, 8.922, 21.659], [3.202, 9.154, 19.553], [1.491, 7.509, 22.139], [1.491, 6.071, 23.672], [8.492, 7.511, 22.14], [1.455, 6.466, 18.554], [7.07, 2.237, 15.894], [8.413, 7.818, 19.947], [1.508, 2.512, 19.595], [1.486, 7.811, 20.075], [10.242, 10.171, 23.245], [3.642, 4.371, 16.224], [1.243, 10.247, 19.608], [1.683, 3.001, 15.926], [3.244, 6.395, 21.857], [6.744, 10.174, 23.244], [10.244, 8.923, 21.658], [0.317, 1.091, 17.276], [8.346, 1.104, 17.429], [8.578, 10.242, 19.01], [1.491, 2.262, 22.148], [8.494, 2.263, 22.146], [3.241, 10.17, 23.244], [8.497, 3.629, 23.623], [6.264, 10.16, 17.736], [5.304, 0.327, 15.3], [3.241, 4.923, 23.249], [6.745, 1.145, 21.854], [3.289, 7.61, 18.243], [4.994, 6.071, 23.675], [8.495, 8.877, 23.615], [6.899, 3.827, 19.467], [3.241, 8.922, 21.657], [6.492, 7.409, 18.106], [6.557, 5.782, 11.29], [2.759, 5.294, 14.805], [9.409, 2.901, 16.61], [1.601, 1.069, 18.514], [10.416, 1.559, 14.576], [5.786, 1.944, 14.724], [6.573, 9.823, 16.016], [2.596, 3.124, 13.288], [7.904, 3.777, 16.076], [10.321, 7.763, 18.078], [2.797, 5.12, 17.93], [4.839, 6.591, 18.492], [6.417, 6.897, 16.294], [5.047, 5.858, 16.712], [3.148, 0.254, 18.167], [3.632, 0.081, 12.998], [3.843, 2.824, 17.817], [8.133, 6.733, 16.273], [8.408, 1.472, 12.642], [1.498, 7.003, 13.74]]}, "run_times": ["melt and quench of 2 cells with the learned potential PET-MAD, 64 runs (164 atoms): 2,962 to 7,570 s each on 4 vCPUs (AMD EPYC).", "r²SCAN relaxation, 128 runs (164 atoms): 256 to 1,338 s each on 16 vCPUs (AMD EPYC, Intel Xeon).", "HSE06 single point, 4 runs (164 atoms): 573 to 1,251 s each on 16 vCPUs (AMD EPYC, Intel Xeon)."]}